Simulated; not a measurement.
{"step": "SiH3Cl* → SiH2Cl* + H*", "covered_by": "Si*, 12 in the cell, or 7.6 a nm²", "face": "IrSi(011)", "about": "Part of a network of reactions for the thermal atomic layer deposition of IrSi on itself. The slab was cut from the crystal at rev-vdW-DF2's lattice (a = 5.556, b = 3.295, c = 6.265 Å), and is 7.4 Å thick, with its lowest 50% of atoms held and Si outermost. In rev-vdW-DF2 it had the lowest surface energy, by only 1 to 3%, of 38 endings of 9 low-index faces that aren't polar, each in its smallest cell, at chemical potentials midway between those of the film's equilibria with its two neighbouring solids. In rev-vdW-DF2's tests of this slab with Cl, CO and an adatom, a finer k-mesh than the energies' moved an energy of adsorption by up to 0.03 eV (1.6%), and more held layers by 0.07 eV (4.1%), where the percentages are of those energies' mean size.", "method": "Plane-wave PAW DFT in our DFT code. rev-vdW-DF2 made the structures and vibrations, from starts that learned potentials proposed, and r²SCAN+rVV10, optB88-vdW and RPBE are single points on those structures. optB88-vdW is close kin to rev-vdW-DF2, so their agreement shows little. RPBE has no dispersion, so it binds large fragments too weakly, to the slab and to each other. A star marks what is adsorbed. Energies are electronic, with no zero-point energy unless they say so. PET-MAD ran with D3 dispersion. The slab is Ir48Si48, with its lowest 48 atoms held, in a cell of 1.57 nm² by 27.5 Å, with a dipole correction. Its k-mesh is 2×2 shifted for structures and 2×2 shifted for energies, which are extrapolated from a Gaussian smearing of 0.2 eV. Each energy had a search for lower electronic states. rev-vdW-DF2's also tested for a magnet, and the other methods have spin only where it found one. In a bond or a structure the slab's atoms are marked (s) and the layer's (l), and z is from the slab's highest atom under the layer alone. Atoms count as bonded within 1.22 times the sum of their covalent radii plus 0.1 Å, and hollows of different stacking aren't told apart. Wavenumbers are with the slab held still, so by the reduced mass the stretch of a bond to one of its atoms is too low, by up to about half where that atom is much the lighter. The layer is held still too, so the stretch of a heavy atom's bond to one of its light atoms can be several times too low. The layer serves as the surface. Its atoms stay near their places in the lowest arrangement found in which all touch the slab, and none of the slab's moves by over about 1.8 Å. Each energy is taken against that layer alone. Whatever the equation names is added to the whole layer. Whether such a layer would form, or last at a process's temperature, isn't tested here. Each reactant and product is at its lowest found, in a cell of its own with the whole layer. But SiH3Cl* was sought by landing the free molecule, so a lower form may lie behind a barrier. A path may pass through such a form, and the values still count from the given one.", "the_layer_alone_in_rev-vdW-DF2": {"copies_by_their_bonds": {"Si to 2 Ir and 1 Si": 8, "Si to 2 Ir": 4}, "contacts_of_bonding_length_between_copies": {"Si–Si": 12}}, "search": "The learned potential PET-MAD began 18 scans and 40 guesses with the bonds half made, and refined the lowest. DFT tried 3 of its lowest paths, and a lower one may exist. Moves between sites are taken to be faster than the step.", "known_errors": ["Against 15 barriers of small molecules on Ru, Rh, Ir and NiAl, derived from measurements (three are those of functionals that match molecular beams, one of them RPBE), the mean absolute error was 0.41 eV (46% of the mean size) in rev-vdW-DF2, 0.50 (55%) in r²SCAN+rVV10, 0.35 (39%) in optB88-vdW and 0.16 (18%) in RPBE. On average rev-vdW-DF2 put the 7 from the gas 0.56 eV (77%) too low, the 5 splittings on the surface 0.29 eV (31%) too low and the 3 recombinations 0.28 eV (22%) too high. In rev-vdW-DF2, 29 differences between them of over 0.2 eV (0.87 on average) were 58% off, and 86% had the right sign. So rev-vdW-DF2 missed our pass mark (0.2 eV and 25%, with differences under 50% off and 85% right in sign). RPBE met it. Trends between faces are barely tested. No measured case had a halogen, a precursor or a large ligand, or was on Mo or a silicide.", "That check is of clean faces. Among spectators only two values were checked, water's binding among O on Ru and CO's barrier to burning among O on Rh (with 0.44 of a layer, against the measured 0.5), and the mean absolute error was 0.18 eV (20% of the mean size) in rev-vdW-DF2, 0.33 (37%) in r²SCAN+rVV10, 0.18 (21%) in optB88-vdW and 0.27 (30%) in RPBE. These are too few for a pass.", "A lower arrangement may exist. A fragment that is no step's reactant has seldom had such a start.", "Of 161 random states and tops on covered faces, a search twice as long from another seed found one lower by over 0.1 eV for 29 (18%), by 1.12 eV at most, and only a higher one for 25. It found one for 1 of the 2 that had none.", "In 14 random cases with no spin in the narrower cells, VASP's r²SCAN+rVV10 gave the saddles' heights over their two ends within 0.008 eV of this program's on average (1.0% of their mean size), and 0.04 eV at worst."], "outcome": "The top is a saddle that was converged on DFT's forces, with a negative curvature along its mode. DFT relaxations from its two sides gave the structures before and after it. Those could stop at 0.05 eV/Å, so either may be a shelf and no true minimum.", "top_above_the_reactants_eV": {"covered": {"rev-vdW-DF2": 0.21, "r²SCAN+rVV10": 0.21, "optB88-vdW": 0.27, "RPBE": 0.3, "range": "0.09 eV, 36% of their mean size (0.06 eV without RPBE)"}, "clean": {"rev-vdW-DF2": -0.01, "r²SCAN+rVV10": -0.03, "optB88-vdW": 0.05, "RPBE": 0.08}}, "top_above_the_free_molecule_eV": {"covered": {"rev-vdW-DF2": -0.18, "r²SCAN+rVV10": -0.2, "optB88-vdW": -0.18, "RPBE": 0.53, "range": "0.73 eV, 268% of their mean size (0.02 eV without RPBE)", "signs": "differ, but only by RPBE's"}, "clean": {"rev-vdW-DF2": -0.4, "r²SCAN+rVV10": -0.49, "optB88-vdW": -0.38, "RPBE": 0.28}}, "top_above_the_products_eV": {"covered": {"rev-vdW-DF2": 1.14, "r²SCAN+rVV10": 1.4, "optB88-vdW": 1.21, "RPBE": 1.33, "range": "0.26 eV, 20% of their mean size (0.26 eV without RPBE)"}, "clean": {"rev-vdW-DF2": 1.63, "r²SCAN+rVV10": 1.95, "optB88-vdW": 1.44, "RPBE": 1.48}}, "reaction_energy_eV": {"covered": {"rev-vdW-DF2": -0.92, "r²SCAN+rVV10": -1.2, "optB88-vdW": -0.94, "RPBE": -1.03, "range": "0.28 eV, 27% of their mean size (0.28 eV without RPBE)", "signs": "agree"}, "clean": {"rev-vdW-DF2": -1.65, "r²SCAN+rVV10": -1.98, "optB88-vdW": -1.39, "RPBE": -1.4}}, "rise_of_the_top_from_the_clean_face_eV": {"rev-vdW-DF2": 0.22, "r²SCAN+rVV10": 0.29, "optB88-vdW": 0.2, "RPBE": 0.24, "range": "0.09 eV, 38% of their mean size (0.09 eV without RPBE)", "signs": "agree"}, "rates": {"about": "By transition-state theory, at kT/h over the highest in free energy of the top and the two sides, with no tunnelling, diffusion or count of equivalent paths. Where two fragments meet, a constant is per site, and is to be multiplied by both coverages. The adsorbate's atoms vibrate harmonically on a rigid slab, with imaginary modes and those under 50 cm⁻¹ raised to that, which understates the entropy of what is loosely bound. They leave out the layer's own vibrations and the entropy of its arrangements.", "°C": [200, 300, 400], "forward": {"rev-vdW-DF2_zero_point_change_to_the_top_eV": -0.06, "rev-vdW-DF2_prefactor_over_the_top_at_300_°C_per_s": "3.2e+11", "log10_rate_constant_per_s": {"rev-vdW-DF2": [9.9, 10.1, 10.4], "r²SCAN+rVV10": [9.9, 10.2, 10.4], "optB88-vdW": [9.3, 9.7, 10.0], "RPBE": [8.9, 9.4, 9.7], "range": [1.0, 0.8, 0.7], "range_without_RPBE": [0.6, 0.5, 0.4]}}, "backward": {"rev-vdW-DF2_zero_point_change_to_the_top_eV": -0.05, "rev-vdW-DF2_prefactor_over_the_top_at_300_°C_per_s": "3.5e+12", "log10_rate_constant_per_s": {"rev-vdW-DF2": [1.0, 3.0, 4.4], "r²SCAN+rVV10": [-1.9, 0.7, 2.5], "optB88-vdW": [0.2, 2.4, 3.9], "RPBE": [-1.1, 1.3, 3.0], "range": [2.9, 2.3, 1.9], "range_without_RPBE": [2.9, 2.3, 1.9]}}, "from_the_gas": {"about": "Of an ideal gas that is trapped at every collision, and then either leaves or takes this step, on 15 sites a nm².", "collisions_per_site_and_s_at_10_Pa": [9900.0, 9000.0, 8300.0], "log10_chance_per_collision": {"rev-vdW-DF2": [-1.5, -1.7, -1.9], "r²SCAN+rVV10": [-1.2, -1.5, -1.7], "optB88-vdW": [-1.5, -1.7, -1.9], "RPBE": [-9.0, -8.0, -7.2], "range": [7.8, 6.5, 5.5], "range_without_RPBE": [0.3, 0.2, 0.2]}}}, "in_rev-vdW-DF2": {"apart": {"SiH3Cl*": "no bond to the slab", "H*": "H to 1 Si", "SiH2Cl*": "Si to 1 Si"}, "along_the_path": {"before": {"eV_against_the_top_on_the_structures_mesh": -0.22, "parting_Si1–H2_Å": 1.49, "bonded": "no bond to the slab"}, "top": {"eV_against_the_top_on_the_structures_mesh": 0.0, "parting_Si1–H2_Å": 1.64, "bonded": "Si to 1 Si; H to 1 Si"}, "after": {"eV_against_the_top_on_the_structures_mesh": -1.04, "parting_Si1–H2_Å": 3.48, "bonded": "Si to 1 Si; H to 1 Si"}}, "at_the_top": {"bonds_to_the_slab_Å": {"Si1–Si(l)": [2.93], "H2–Si(s)": [1.81]}, "own_bonds_Å": {"Si1–H2": 1.64, "Si1–H3": 1.5, "Si1–H4": 1.49, "Si1–Cl5": 2.08}, "bader_charge_e": -0.21, "bader_charges_e": {"Si1": 2.39, "H2": -0.58, "H3": -0.64, "H4": -0.63, "Cl5": -0.75}, "work_function_eV": {"the_layer_alone": 4.72, "with_it": 4.8}, "wavenumbers_cm-1": "168i 29 49 99 155 412 491 531 585 662 832 954 1367 2109 2130", "structure_Å": "Si1 0.00 0.00 3.10; H2 -0.18 0.60 1.58; H3 -1.16 0.78 3.64; H4 -0.08 -1.35 3.73; Cl5 1.70 1.00 3.78; Si(l) 1.28 -1.60 1.00; Si(s) -0.42 1.23 -0.09"}}, "notes": ["SiH3Cl* is taken as it lands from the gas, with no full bond from its Si to the slab. A form with one may be much lower, and may be the one in which it lands on another face.", "Where a top lies below the reactants or the products, the barrier is only the rise to the higher of those.", "In RPBE the reactant lies above the free molecule at this structure, so barriers and rates from that state mean little there."], "doubts": ["Some of these results are doubtful; see the notes after them."], "notes_on_the_results": {"doubts": ["In rev-vdW-DF2 4 of 5 starts of SiH3Cl* on the clean face didn't stay as they were. The lowest of those became SiH2* + Cl* + H*, 1.95 eV below the given state, which may be short-lived."]}, "run_times": ["a search for a fragment's layers with the learned potential PET-MAD (132 atoms): 5,184 s on 16 vCPUs (AMD EPYC).", "anneals by molecular dynamics, and relaxations with a learned potential, and not DFT (108 atoms): 85 s on one shared H100.", "relaxations with a learned potential, and not DFT (108 atoms): 2 s on one shared H100.", "rev-vdW-DF2 relaxation of a slab in our DFT code, 5 runs (108 atoms): 117 to 174 s each on 16 vCPUs (AMD EPYC, Intel Xeon).", "rev-vdW-DF2 single point on a slab in our DFT code, with a search for lower electronic states, 4 runs (108 to 113 atoms): 28 to 1,047 s each on 16 vCPUs (AMD EPYC, Intel Xeon).", "a search for a fragment's poses with the learned potential PET-MAD (113 atoms): 292 s on 16 vCPUs (AMD EPYC).", "a search for a step's saddles with the learned potential PET-MAD (113 atoms): 857 s on 16 vCPUs (AMD EPYC).", "rev-vdW-DF2 search for a saddle and its ends in our DFT code, with the learned potential PET-MAD choosing the steps (113 atoms): 2,390 s on 16 vCPUs (Intel Xeon).", "r²SCAN+rVV10 single point on a slab in our DFT code, with a search for lower electronic states, 2 runs (108 to 113 atoms): 169 to 243 s each on 16 vCPUs (AMD EPYC, Intel Xeon).", "optB88-vdW single point on a slab in our DFT code, with a search for lower electronic states, 2 runs (108 to 113 atoms): 51 to 82 s each on 16 vCPUs (AMD EPYC, Intel Xeon).", "RPBE single point on a slab in our DFT code, with a search for lower electronic states, 2 runs (108 to 113 atoms): 29 to 35 s each on 16 vCPUs (AMD EPYC).", "rev-vdW-DF2 force constants of an adsorbate by finite differences in our DFT code (113 atoms): 1,319 s on 16 vCPUs (Intel Xeon)."]}